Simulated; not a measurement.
{"formula": "Li8La7Ge10", "space_group": "Cmmm", "property": "plasma frequency and Fermi velocity", "method": {"name": "r²SCAN", "program": "The DFT code and BoltzTraP2 26.3.1", "known_error": "In our tests on 28 metals, its plasma frequencies missed the measured ones by 13% in the median and were mostly too high, most of all in the magnets Fe and FeSn, at 1.7 and 2.6 times the measured."}, "notes": ["BoltzTraP2 interpolated the bands from 1262 irreducible k-points. The sums over the Fermi surface are at 300 K, without spin–orbit coupling. The plasma frequency is Drude's, unscreened. All electrons are taken to have one mean free path λ, which isn't calculated. Correlations that make electrons heavier are left out."], "values": {"plasma_frequency_eV": 1.72, "rms_fermi_velocity_1e5_m_per_s": 3.73, "resistivity_times_mean_free_path_1e-16_ohm_m2": 66.3, "lowest_plasma_frequency_eV": 0.99, "highest_plasma_frequency_eV": 2.26, "resistivity_times_mean_free_path_along_best_axis_1e-16_ohm_m2": 40.8, "resistivity_times_mean_free_path_along_worst_axis_1e-16_ohm_m2": 173}, "structure": {"cell": {"a": 7.013, "b": 34.089, "c": 4.531}, "sites": [["Li", "8p", 0.1876, 0.3562, 0], ["Li", "8q", 0.1901, 0.0748, 0.5], ["La", "2a", 0, 0, 0], ["La", "4i", 0, 0.4416, 0], ["La", "4j", 0, 0.1599, 0.5], ["La", "4j", 0, 0.2793, 0.5], ["Ge", "4h", 0.3197, 0, 0.5], ["Ge", "4i", 0, 0.0941, 0], ["Ge", "4j", 0, 0.3731, 0.5], ["Ge", "8p", 0.1791, 0.2163, 0]], "relaxed_in": "r²SCAN", "starting_structure": "a measured one from the Crystallography Open Database"}, "ground_state": {"method": "r²SCAN", "program": "dft", "energy_above_hull_meV_per_atom": 0, "magnetic_order": "none"}, "notes_on_the_results": {"notes": ["The plasma frequency is 2.26 eV along c, 1.69 along a and 0.99 along b, with a root mean square of 1.72. On their own k-mesh, these sums have 0.18 states per eV and atom at the Fermi level.", "The resistivity times λ is 40.8 × 10⁻¹⁶ Ω m² along c, 66.9 along a and 173 along b, with a harmonic mean of 66.3."]}, "run_times": {"this_property": ["r²SCAN single point with band energies, 9 runs (25 atoms, 84 k-points): from 20 s (bands at 36 k-points) to 3.8 min (bands at 1,262 k-points) on 16 vCPUs, summing to 17 min.", "BoltzTraP2, band interpolation and Boltzmann transport, 5 runs (25 atoms, 9 bands): from 3 s (36 irreducible k-points) to 12 s (1,262 irreducible k-points) on 4 vCPUs (AMD EPYC), summing to 26 s.", "Together these used 4.7 vCPU-hours."]}}